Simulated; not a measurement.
{"material": "amorphous In₇₅Si₁₃Sn₁₂ oxide", "family": "amorphous oxide semiconductors", "design": {"base": "In", "second": "Sn", "second_percent": 12, "third": "Si", "third_percent": 13, "fourth": null, "fourth_percent": 0}, "nominal_atomic_percent": {"In": 28.57, "O": 61.9, "Si": 4.95, "Sn": 4.57}, "method": "One cell of this glass, which learned potentials quenched from the melt and DFT then relaxed. One cell's values scatter about the glass's. Springs kept the hot anions from pairing. So fast a quench leaves more disorder than a real glass has, and the composition may really crystallise or unmix. VASP then calculated the cells in r²SCAN+rVV10 at one k-point, without spin. A cell counts as relaxed if no force is over 0.15 eV/Å. A learned potential proposes how the ions follow a strain or a field, and directions in which it slides are pinned. That can leave one cell's modulus a fifth too high. The moduli are Voigt's averages, an upper bound. Neighbours are counted within 1.32 times the cation's usual distance to its three nearest anions, and their means are over the cations. The mean bond length averages each kind of bond's median. The formation energy is from the elements' crystals and molecules, whose runs had their own cutoff and k-meshes, with no correction. The electrons' responses are plain r²SCAN's. The spectrum is of independent electrons on a finer mesh, with the empty bands raised by HSE06's shift. Tauc's line is fitted where α is 30,000 to 200,000 per cm, and no gap is given where it ends well below the cells' lowest transitions. The index is at 633 nm, from ε∞ in a finite field, with that spectrum's dispersion.", "check_against_measurements": {"summary": "Against measurements on dense films and bulk glasses of oxides and oxynitrides, this method's mean error, and its root-mean-square error in a change, were: density 1% low and 5% (45 cases); Young's modulus 18% low and 21% (29 cases); index 1% high and 3% (34 cases); dielectric constant κ 3% low and 37% (76 cases); Tauc gap 13% low and 23% (31 cases, and 1 with no value). Over amorphous materials of all sorts, they were 1% high and 2% for 50 bond lengths, and 1% high and 13% for 53 coordination numbers. No formation energy or thermal conductivity was compared.", "properties": {"density": {"bar": "met", "least_change_taken_as_resolved": "12%"}, "Young's modulus": {"bar": "missed, with an error in a change of 21% (23% among films), against a bar of 11% and 64% for predicting no change", "least_change_taken_as_resolved": "26%"}, "refractive index": {"bar": "missed, with an error in a change of 4.1% among films, against a bar of 3.5% and 19% for predicting no change", "least_change_taken_as_resolved": "7%"}, "dielectric constant κ": {"bar": "missed, with an error in a change of 37% (45% among films), against a bar of 15% and 90% for predicting no change", "least_change_taken_as_resolved": "57%"}, "mean bond length": {"bar": "missed, with an error in a change of 2.7% among films, against a bar of 2% and 22% for predicting no change", "least_change_taken_as_resolved": "4%"}, "mean coordination number": {"bar": "missed, with an error in a change of 13% (15% among films), against a bar of 10% and 69% for predicting no change", "least_change_taken_as_resolved": "17%"}}}, "atoms_in_the_cell": {"In": 28, "O": 60, "Si": 4, "Sn": 5}, "density_g_per_cm3": 6.334, "mean_coordination": 5.459, "mean_bond_length_angstrom": 2.097, "formation_energy_ev_per_atom": -1.927, "failures": ["It gave no elastic constants. They came out unstable, which this method's noise can cause."], "structure_from_the_learned_potential": {"cubic_cell_side_angstrom": 10.878, "positions_angstrom": {"In": [[10.04, 2.719, 5.369], [9.422, 10.796, 6.949], [10.15, 3.27, 10.248], [7.297, 4.444, 8.99], [8.243, 8.927, 2.291], [5.661, 6.106, 0.331], [3.914, 1.042, 6.064], [7.365, 0.69, 3.704], [9.33, 6.449, 0.502], [9.505, 7.758, 5.554], [6.472, 8.701, 5.478], [2.47, 4.472, 6.106], [7.794, 0.723, 10.117], [1.373, 1.18, 8.024], [4.703, 2.453, 0.369], [2.706, 8.427, 0.186], [2.045, 5.357, 0.792], [10.43, 9.253, 10.241], [4.735, 6.915, 7.45], [4.421, 10.603, 8.871], [6.884, 1.966, 6.78], [7.488, 8.058, 8.516], [1.235, 8.75, 7.488], [2.081, 2.803, 3.221], [4.109, 10.774, 3.225], [10.545, 5.148, 3.564], [0.989, 10.781, 4.611], [3.434, 3.942, 8.855]], "O": [[9.237, 10.7, 3.153], [7.961, 2.816, 10.496], [3.649, 6.474, 0.097], [7.206, 2.611, 2.967], [1.178, 7.766, 9.432], [8.01, 8.259, 4.179], [0.746, 1.818, 9.89], [9.783, 8.32, 1.116], [5.734, 4.271, 1.629], [2.376, 7.378, 4.021], [3.229, 9.669, 4.912], [8.934, 5.344, 2.266], [8.421, 1.31, 5.467], [1.473, 7.341, 1.567], [0.147, 1.721, 3.708], [8.276, 9.086, 6.815], [6.924, 10.513, 1.858], [3.205, 1.096, 10.164], [1.066, 9.54, 2.956], [6.437, 4.936, 4.51], [0.004, 6.983, 6.909], [7.745, 6.518, 6.293], [7.645, 5.307, 0.05], [0.009, 9.459, 5.815], [9.355, 7.347, 9.382], [10.835, 10.238, 8.437], [8.314, 1.243, 8.176], [2.821, 2.542, 7.239], [3.496, 4.045, 4.214], [7.198, 4.016, 6.924], [4.825, 7.436, 5.149], [1.459, 10.165, 10.779], [2.933, 3.652, 10.862], [7.413, 9.516, 10.016], [9.494, 4.447, 8.639], [1.432, 1.355, 1.5], [6.213, 6.382, 9.004], [2.708, 10.536, 7.55], [4.452, 8.886, 9.946], [5.361, 0.819, 7.486], [4.023, 9.598, 1.577], [5.808, 10.449, 4.485], [0.127, 5.279, 10.645], [2.822, 7.67, 6.658], [5.696, 8.725, 7.469], [4.163, 5.009, 7.188], [9.024, 4.517, 5.056], [6.561, 7.792, 1.204], [9.754, 2.878, 1.446], [5.518, 2.153, 5.136], [5.402, 3.595, 9.583], [2.693, 1.139, 4.377], [0.792, 4.024, 5.006], [10.702, 7.214, 3.731], [1.166, 4.409, 2.342], [0.172, 1.253, 6.386], [4.327, 1.976, 2.411], [9.632, 0.231, 0.223], [5.704, 0.632, 10.525], [1.561, 4.814, 8.119]], "Si": [[1.156, 7.937, 3.06], [7.553, 5.035, 5.654], [3.335, 8.067, 5.135], [1.764, 0.885, 10.86]], "Sn": [[7.837, 3.8, 1.498], [0.025, 6.021, 8.646], [10.288, 1.003, 1.956], [5.785, 9.54, 0.517], [5.353, 3.501, 3.631]]}}, "structure_relaxed_by_dft": {"cubic_cell_side_angstrom": 10.856, "positions_angstrom": {"In": [[10.056, 2.715, 5.365], [9.429, 10.785, 6.936], [10.117, 3.24, 10.207], [7.28, 4.448, 8.972], [8.199, 8.912, 2.291], [5.638, 6.076, 0.318], [3.956, 1.124, 6.041], [7.329, 0.706, 3.721], [9.326, 6.441, 0.528], [9.472, 7.756, 5.536], [6.437, 8.72, 5.493], [2.477, 4.506, 6.085], [7.768, 0.72, 10.091], [1.435, 1.171, 8.012], [4.691, 2.417, 0.341], [2.678, 8.379, 0.169], [2.025, 5.312, 0.769], [10.394, 9.234, 10.22], [4.69, 6.943, 7.502], [4.471, 10.488, 8.76], [6.914, 1.982, 6.766], [7.491, 8.041, 8.501], [1.232, 8.729, 7.461], [2.135, 2.774, 3.17], [4.115, 10.726, 3.203], [10.536, 5.13, 3.565], [1.036, 10.746, 4.617], [3.426, 3.956, 8.843]], "O": [[9.185, 10.691, 3.127], [7.919, 2.805, 10.483], [3.626, 6.422, 0.057], [7.2, 2.614, 2.954], [1.187, 7.732, 9.403], [7.962, 8.263, 4.183], [0.736, 1.791, 9.863], [9.756, 8.319, 1.131], [5.726, 4.282, 1.634], [2.362, 7.304, 3.993], [3.19, 9.602, 4.851], [8.919, 5.329, 2.282], [8.435, 1.309, 5.46], [1.446, 7.293, 1.55], [0.177, 1.714, 3.708], [8.241, 9.095, 6.813], [6.797, 10.463, 1.935], [3.189, 1.047, 10.068], [1.069, 9.512, 2.947], [6.435, 4.97, 4.493], [10.837, 6.979, 6.897], [7.726, 6.529, 6.313], [7.645, 5.309, 0.045], [10.852, 9.442, 5.792], [9.341, 7.333, 9.374], [10.827, 10.208, 8.422], [8.33, 1.257, 8.172], [2.834, 2.571, 7.212], [3.505, 4.045, 4.205], [7.158, 4.031, 6.917], [4.828, 7.418, 5.157], [1.441, 10.12, 10.774], [2.912, 3.593, 10.844], [7.396, 9.487, 10.012], [9.467, 4.428, 8.598], [1.454, 1.338, 1.492], [6.201, 6.396, 8.985], [2.735, 10.495, 7.47], [4.43, 8.817, 9.915], [5.355, 0.929, 7.521], [3.987, 9.531, 1.567], [5.752, 10.486, 4.564], [0.109, 5.249, 10.623], [2.796, 7.616, 6.627], [5.642, 8.778, 7.49], [4.16, 5.032, 7.179], [9.004, 4.509, 5.068], [6.534, 7.76, 1.201], [9.738, 2.867, 1.439], [5.56, 2.199, 5.115], [5.386, 3.648, 9.597], [2.726, 1.129, 4.368], [0.793, 4.049, 5.025], [10.661, 7.202, 3.725], [1.183, 4.389, 2.351], [0.206, 1.255, 6.39], [4.312, 1.974, 2.393], [9.589, 0.224, 0.238], [5.683, 0.602, 10.499], [1.561, 4.812, 8.112]], "Si": [[1.143, 7.904, 3.042], [7.538, 5.049, 5.655], [3.321, 8.009, 5.101], [1.768, 0.861, 10.823]], "Sn": [[7.829, 3.8, 1.49], [0.019, 6.005, 8.628], [10.281, 1.001, 1.958], [5.749, 9.502, 0.511], [5.363, 3.537, 3.611]]}}, "run_times": ["melt and quench on the learned potential PET-MAD-S 1.6 (with VASP's single points, to correct its pressure), 6 runs (97 to 100 atoms): 2,689 to 7,263 s each on 16 vCPUs (AMD EPYC).", "r²SCAN+rVV10 relaxation in VASP, 6 runs (97 to 100 atoms): 863 to 6,440 s each on 16 vCPUs (AMD EPYC).", "r²SCAN response to a field in VASP, 3 runs (97 to 100 atoms): 2,224 to 2,992 s each on 16 vCPUs (AMD EPYC).", "r²SCAN+rVV10 force constants in VASP, 3 runs (97 to 100 atoms): 843 to 1,715 s each on 16 vCPUs (AMD EPYC).", "r²SCAN+rVV10 elastic constants in VASP, 3 runs (97 to 100 atoms): 1,717 to 2,216 s each on 16 vCPUs (AMD EPYC).", "HSE06 levels in VASP, 3 runs (97 to 100 atoms): 351 to 481 s each on 16 vCPUs (AMD EPYC).", "r²SCAN optical spectrum in VASP, 3 runs (97 to 100 atoms): 1,570 to 2,368 s each on 16 vCPUs (AMD EPYC).", "r²SCAN+rVV10 elastic constants in VASP, with no result, 2 runs: 2,006 to 2,519 s each on 16 vCPUs (AMD EPYC)."]}